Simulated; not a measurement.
{"formula": "La4GeSb2", "space_group": "I-42d", "property": "magnetic moments under pressure", "method": {"name": "r²SCAN+rVV10, from cells of slightly less and more volume with the shape and atoms relaxed, at 0 K", "program": "dft", "known_error": "In our tests of r²SCAN on three strongly magnetic metals, the net moment's fall with pressure was within 12% of the measured one in two of them, but three times too small in YFe₂, and in 29 crystals whose d ln m/d ln V was 1 or more, another meta-GGA found no magnetic order in half, and typically differed by a factor of two in the rest."}, "notes": ["The values leave out spin–orbit coupling."], "caution": "Some of these results are doubtful; see the notes after them.", "structure": {"cell": {"a": 9.523, "c": 9.704}, "sites": [["La", "16e", 0.0692, 0.1907, 0.298], ["Ge", "4a", 0, 0, 0], ["Sb", "8d", 0.3834, 0.25, 0.125]], "relaxed_in": "r²SCAN+rVV10", "starting_structure": "a guess, made by putting other elements into another crystal's structure, and relaxing or resizing it with learned potentials"}, "values": {"log_moment_slope_with_log_volume": null, "hydrostatic_bulk_modulus_GPa": 50.7}, "ground_state": {"method": "r²SCAN+rVV10", "program": "dft", "energy_above_hull_meV_per_atom": 7, "magnetic_order": "ferromagnetic", "kind_of_order_is_decided_in_this_method": false}, "notes_on_the_results": {"notes": ["With 2% less and more volume (steps of 0.02 in ln V), and the shape and atoms relaxed, in the same magnetic order, the pressure changes by +1.04 and −0.99 GPa, which is a bulk modulus of 50.7 GPa. Each 1% of volume changes a by 0.30% and c by 0.40%.", "The integral of the spin density's size, which is 0.22 μB per atom, changes by −32.17% when squeezed and by +17.53% when stretched. Those make no single slope, as where the spin state changes. The squeezed side alone gives a d ln m/d ln V of 16.08 and the stretched side 8.77, and neither counts as a result.", "The remaining notes are on the crystal's structure and ground state.", "The magnetic order is undecided, since the lowest states are too close to rank with confidence. DFT often gives a metal weak moments that the real one lacks, so this one's may not be real."]}, "run_times": {"this_property": ["r²SCAN+rVV10 relaxation in a fixed cell, 5 runs (14 atoms, 6×6×6 k-mesh, spin-polarised): from 52 s to 4.0 min (both of those: 3 steps) on 16 vCPUs, summing to 11 min."]}}